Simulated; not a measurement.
{"formula": "NaBa3Sm3Si6O20", "space_group": "Ama2", "property": "orbital make-up of the electronic states", "method": {"name": "r²SCAN, with Löwdin's projections of the states", "program": "our DFT code", "known_error": "In our tests on 61 crystals, our DFT code and VASP agreed within 0.05 eV on a centre and 1 point on a share nine times in ten, but another choice of orbitals often changes a share by 10 to 60% of itself, and typically moves a centre by 0.1 eV, or by 0.3 for an early metal's d and 0.7 for a metal's p."}, "notes": ["Our DFT code projects the states on free atoms' orbitals, made orthogonal by Löwdin's method, and our own script averages over energy, so counts and shares are approximate.", "A shell's centre is the mean energy of the middle 80% of its filled states, over all its element's atoms, and its marks are the means around their 10% and 90% points. Its count includes its share of the bonds, so a formally empty shell has one too.", "What a shell has below the lowest energy that is counted, as in the 2s bands of N, O and F, is left out, so its count can be short.", "Energies are from the valence-band top, and states are counted down to −12 eV, or −17 for Ba 5p. A shell may have gaps between its marks, so its centre is a mean and needn't be a level. Weight in a distant band can pull a mark far out, and the centre too.", "The shares of the highest filled and the lowest empty state are means over any states that are degenerate with them. Those within 0.3 eV can differ, since a flatter band nearby can outweigh that state.", "The empty d shell of Ba is projected on for the shares, and not for the counts.", "The d shells of Ba and Sm are wide enough to take in part of the neighbours' states, so their weight in the filled states can be too high.", "These states are calculated without spin–orbit coupling, which would split Ba 5p.", "The remaining notes are on the crystal's structure and ground state.", "Sm is calculated as trivalent, with its 4f electrons held in the core, so their moment and levels are left out. Its PAW file is pslibrary's, regenerated with an added f projector that was set by agreement with VASP.", "Sm's empty 4f level may really lie below the conduction band, and narrow the gap.", "The gap in r²SCAN is usually too narrow, unless a real 4f level lies inside it."], "caution": "Some of these results are doubtful; see the notes after them.", "values": {"filled_shells": {"Ba 5p": {"electrons_per_atom": 5.9, "centre_eV": -10.01, "lower_mark_eV": -10.2, "upper_mark_eV": -9.1}, "Sm 5d": {"electrons_per_atom": 1.2, "centre_eV": -2.39, "lower_mark_eV": -4.4, "upper_mark_eV": -0.7}, "Si 3p": {"electrons_per_atom": 0.9, "centre_eV": -3.74, "lower_mark_eV": -6.6, "upper_mark_eV": -1.7}, "O 2p": {"electrons_per_atom": 5.1, "centre_eV": -2.03, "lower_mark_eV": -4.9, "upper_mark_eV": -0.4}}, "shares_within_0.3_eV_of_the_valence_band_top_percent": {"O 2p": 95, "Sm 5d": 1, "Ba 5d": 1, "the rest": 3}, "shares_within_0.3_eV_of_the_conduction_band_bottom_percent": {"Ba 5d": 5, "O 2p": 3, "Sm 5d": 2, "Si 3p": 1, "the rest": 88}, "shares_of_the_highest_filled_state_percent": {"O 2p": 96, "Ba 5d": 1, "Sm 5d": 1, "the rest": 2}, "shares_of_the_lowest_empty_state_percent": {"Ba 5d": 3, "O 2p": 1, "Sm 5d": 1, "Si 3p": 1, "the rest": 93}}, "structure": {"cell": {"a": 14.8, "b": 24.03, "c": 5.562}, "sites": [["Na", "4b", 0.25, 0.1117, -0.0003], ["Ba", "4b", 0.25, 0.4175, 0.0736], ["Ba", "8c", 0.1135, 0.2565, 0.0738], ["Sm", "4a", 0, 0, 0.6516], ["Sm", "8c", 0.0313, 0.3895, 0.6474], ["Si", "4b", 0.25, 0.1888, 0.5505], ["Si", "4b", 0.25, 0.319, 0.6058], ["Si", "8c", 0.0573, 0.1513, 0.608], ["Si", "8c", 0.1404, 0.4994, 0.5842], ["O", "4b", 0.25, 0.0144, 0.0871], ["O", "4b", 0.25, 0.1894, 0.2657], ["O", "4b", 0.25, 0.2507, 0.6795], ["O", "4b", 0.25, 0.3226, 0.3175], ["O", "8c", 0.0022, 0.1729, 0.8411], ["O", "8c", 0.0324, 0.1894, 0.3762], ["O", "8c", 0.0328, 0.0892, 0.5209], ["O", "8c", 0.0852, 0.0535, -0.0033], ["O", "8c", 0.1093, 0.4735, 0.8402], ["O", "8c", 0.1183, 0.4511, 0.3845], ["O", "8c", 0.1624, 0.344, 0.7451], ["O", "8c", 0.1653, 0.1568, 0.6798]], "relaxed_in": "r²SCAN", "starting_structure": "a calculated one from the Materials Project"}, "ground_state": {"method": "r²SCAN", "program": "our DFT code", "energy_above_hull_meV_per_atom": 0, "magnetic_order_without_4f_moments": "none"}, "notes_on_the_results": {"notes": ["The highest energy at which Ba 5p holds most of the states is −9.83 eV, and the next band begins 1.60 eV above that.", "The rest of the states lies in shells that aren't named, such as most elements' outer s, or in no orbital, as between the atoms. At the conduction-band bottom it is so large that the named shells are a poor description. Most metals' empty p shells aren't projected on, so their neighbours' counts and shares take in part of that weight."]}, "run_times": {"this_property": ["Our DFT code, r²SCAN single point with density of states, 2 runs (66 atoms, 75 k-points, 400-point k-mesh for the density of states): 21 to 22 min each on 16 vCPUs (AMD EPYC).", "Of these, the runs added for the analysis of the shells (methods run: r²SCAN) used 5.5 vCPU-hours.", "Of these, the runs added for the analysis of the band edges (methods run: r²SCAN) used 5.8 vCPU-hours.", "A calculation may also rest on runs that weren't added for it."]}}